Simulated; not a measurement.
{"formula": "Zr2TaIr3", "space_group": "Immm", "property": "relaxed structure and formation energy", "method": {"name": "r²SCAN", "program": "dft", "known_error": "On alloys and other crystals with few anions or none in our tests, it missed measured formation enthalpies by 0.05 eV per atom and volumes by 1.5% on average. Its competing phases and elements may have used one too. Put on one zero, their energies agreed within 0.13 meV per atom in nine of ten, but about one magnetic run in fifty ended in another state."}, "notes": ["A learned potential took the relaxation's first steps, and DFT finished it. No distortion of lower symmetry was looked for, except any that an order of spins or orbitals brings, so the crystal may be unstable against one.", "The values with spin–orbit coupling rest on a further run, with no atom moved. All the others leave it out.", "The hull is built from a list of measured and predicted phases of these elements, in the same method. Most of those were relaxed by a learned potential and then loosely by DFT, which in a few left the potential's cell as it was.", "In our tests the cohesive energies of 22 transition metals missed by 0.4 eV per atom on average, and a compound carries its elements' errors in proportion.", "The states at the Fermi level are averaged over about 0.1 eV.", "A label such as Ir1 counts that element's sites, in the structure's order.", "The formation energy is relative to ω-Zr (lower in r²SCAN than its usual form), bcc Ta and fcc Ir.", "Our list of phases has no other structure of this formula, so none was compared."], "structure": {"cell": {"a": 3.324, "b": 4.312, "c": 14.95}, "sites": [["Zr", "4i", 0, 0, 0.3237], ["Ta", "2b", 0, 0.5, 0.5], ["Ir", "2d", 0.5, 0, 0.5], ["Ir", "4i", 0, 0, 0.1381]], "relaxed_in": "r²SCAN", "before_relaxation": {"source": "a guess, made by putting other elements into another crystal's structure, and relaxing or resizing it with learned potentials", "space_group": "Immm", "cell": {"a": 3.35, "b": 4.322, "c": 14.867}, "sites": [["Zr", "4i", 0, 0, 0.3232], ["Ta", "2b", 0, 0.5, 0.5], ["Ir", "2d", 0.5, 0, 0.5], ["Ir", "4i", 0, 0, 0.1379]]}}, "values": {"formation_energy_eV_per_atom": -0.884, "energy_above_hull_meV_per_atom": 0, "cohesive_energy_eV_per_atom": 7.67, "band_gap_eV": 0.0, "states_at_fermi_level_per_eV_per_atom": 0.32, "unenhanced_sommerfeld_coefficient_mJ_per_K2_per_mol_of_atoms": 0.75, "density_g_per_cm3": 14.57, "volume_Å3_per_atom": 17.85, "magnetic_order": "none", "formation_energy_with_spin_orbit_eV_per_atom": -0.882, "band_gap_with_spin_orbit_eV": 0.0, "states_at_fermi_level_with_spin_orbit_per_eV_per_atom": 0.32, "dimensions_of_bonding": 3, "is_polar": false, "nearest_neighbours_Å": {"Ta–Ir": 2.65, "Zr–Ir": 2.77}, "neighbours": {"Zr": "7 Ir (1 at 2.77, 4 at 2.78 and 2 at 3.12 Å), 6 Zr (2 at 3.32 and 4 at 3.50 Å) and 2 Ta at 3.40 Å", "Ta": "8 Ir (4 at 2.65 and 4 at 2.72 Å), 2 Ta at 3.32 Å and 4 Zr at 3.40 Å", "Ir1": "4 Ta at 2.72 Å, 6 Ir (4 at 2.99 and 2 at 3.32 Å) and 4 Zr at 3.12 Å", "Ir2": "2 Ta at 2.65 Å, 5 Zr (1 at 2.77 and 4 at 2.78 Å) and 2 Ir at 2.99 Å"}, "lowest_mixture_of_other_formulas": [{"formula": "ZrIr", "space_group": "Cmcm", "share_of_atoms": 0.667, "formation_energy_eV_per_atom": -0.972, "structure_is_from": "the Materials Project"}, {"formula": "TaIr", "space_group": "Cmcm", "share_of_atoms": 0.333, "formation_energy_eV_per_atom": -0.652, "structure_is_by_analogy": true}], "energy_above_that_mixture_meV_per_atom": -19}, "notes_on_the_results": {"notes": ["The TaIr in the mixture lies 11 meV per atom below a measured form, which is in space group Pmma (COD 1523600).", "The relaxed crystal is itself among the listed phases, one built by analogy with a form of HfZr₂Ir₃.", "No lower state came from starting with parallel spins."]}, "run_times": {"relaxation_and_ground_state": ["The learned potential PET-MAD, first guess at the structure, which DFT may not use (6 atoms): 13 s on 4 vCPUs (Intel Xeon).", "r²SCAN single point, 5 runs (6 atoms): from 13 s (80 k-points, spin-polarised) to 21 s (972 k-points) on 4 vCPUs (AMD EPYC), summing to 81 s.", "r²SCAN relaxation (6 atoms, 400 k-points, 6 steps): 24 s on 4 vCPUs (AMD EPYC).", "r²SCAN single point with band energies (6 atoms, 405 k-points, bands at 340 k-points): 7 s on 16 vCPUs (AMD EPYC).", "r²SCAN single point with density of states (6 atoms, 200 k-points, 1,600-point k-mesh for the density of states): 21 s on 4 vCPUs (AMD EPYC).", "r²SCAN+SOC single point with density of states (6 atoms, 200 k-points, 1,600-point k-mesh for the density of states): 21 s on 16 vCPUs (AMD EPYC).", "Together these used 17 vCPU-minutes."]}}